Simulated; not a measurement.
{"formula": "HfNb2Pd9", "space_group": "I4/mmm", "property": "orbital make-up of the electronic states", "method": {"name": "r²SCAN, with Löwdin's projections of the states", "program": "our DFT code", "known_error": "In our tests on 61 crystals, our DFT code and VASP agreed within 0.05 eV on a centre and 1 point on a share nine times in ten, but another choice of orbitals often changes a share by 10 to 60% of itself, and typically moves a centre by 0.1 eV, or by 0.3 for an early metal's d and 0.7 for a metal's p."}, "notes": ["Our DFT code projects the states on free atoms' orbitals, made orthogonal by Löwdin's method, and our own script averages over energy, so counts and shares are approximate.", "A shell's centre is the mean energy of the middle 80% of its filled states, over all its element's atoms, and its marks are the means around their 10% and 90% points. Its count includes its share of the bonds, so a formally empty shell has one too.", "Energies are from the Fermi level, and states are counted down to −12 eV, or −17 for Hf 5d and Nb 4d. A shell may have gaps between its marks, so its centre is a mean and needn't be a level. Weight in a distant band can pull a mark far out, and the centre too.", "Densities of states are of both spins, and are converged to about 5%, except beside narrow peaks and in dips. Those at the Fermi level are averaged over about 0.1 eV, so beside a steep edge they take in its tail.", "The rest of the states lies in shells that aren't named, such as most elements' outer s, or in no orbital, as between the atoms. Most metals' empty p shells aren't projected on, so their neighbours' counts and shares take in part of that weight.", "These states are calculated without spin–orbit coupling, which would split Hf 5d."], "values": {"filled_shells": {"Hf 5d": {"electrons_per_atom": 2.8, "centre_eV": -3.03, "lower_mark_eV": -5.3, "upper_mark_eV": -0.6}, "Nb 4d": {"electrons_per_atom": 4.0, "centre_eV": -3.04, "lower_mark_eV": -5.4, "upper_mark_eV": -0.6}, "Pd 4d": {"electrons_per_atom": 9.2, "centre_eV": -3.39, "lower_mark_eV": -5.2, "upper_mark_eV": -1.4}}, "states_at_the_fermi_level_per_eV_per_atom": 0.36, "mean_states_per_eV_per_atom_in_ranges_from_the_fermi_level": {"−1.5 to 0 eV": 0.81, "−0.3 to 0 eV": 0.36, "0 to 0.3 eV": 0.45, "0 to 1.5 eV": 0.67}, "shares_at_the_fermi_level_percent": {"Nb 4d": 38, "Pd 4d": 28, "Hf 5d": 11, "the rest": 23}, "states_at_the_fermi_level_per_eV_per_atom_of_its_element": {"Hf 5d": 0.47, "Nb 4d": 0.83, "Pd 4d": 0.14}}, "structure": {"cell": {"a": 3.924, "c": 24.116}, "sites": [["Hf", "2a", 0, 0, 0], ["Nb", "4e", 0, 0, 0.3333], ["Pd", "2b", 0, 0, 0.5], ["Pd", "4d", 0, 0.5, 0.25], ["Pd", "4e", 0, 0, 0.1679], ["Pd", "8g", 0, 0.5, 0.0857]], "relaxed_in": "r²SCAN", "starting_structure": "a calculated one, made by putting other elements into a structure from the Materials Project or the Crystallography Open Database and relaxing it with the learned potential PET-OMat"}, "ground_state": {"method": "r²SCAN", "program": "our DFT code", "energy_above_hull_meV_per_atom": 22, "magnetic_order": "none"}, "notes_on_the_results": {"notes": ["Within 1.5 eV of the Fermi level the density of states, per eV and atom and averaged over about 0.1 eV, is highest (1.35) at −1.40 eV. Within 1.5 eV of the Fermi level it is lowest (0.33) at −0.30 eV."]}, "run_times": {"this_property": ["Our DFT code, r²SCAN single point with density of states (12 atoms, 9×9×9 k-mesh, 17×17×17 k-mesh for the density of states): 38 s on 16 vCPUs (AMD EPYC)."]}}